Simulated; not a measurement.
{"material": "amorphous SiO₂/largely crystalline HfO₂ with an oxide layer of U, at 3.6×10¹⁴ cations/cm²", "family": "thinner and thicker dipole layers between amorphous silica and largely crystalline hafnia", "design": {"dopant": "U", "codopant": null, "share": 50, "cations": 4}, "added_cations_1e14_per_cm2": {"U": 3.63}, "method": "Learned potentials made this structure. NEP89 quenched the two films, and PET-MAD relaxed them, and then, with every mass set to 25 u, melted the middle of the stack at 5000 K, held it at 3200 K for 4.5 ps, cooled it to 1400 K in 9 ps and then to 100 K, and relaxed it. r²SCAN at 500 eV (PAW, Γ point, dipole correction) then relaxed it for up to 12 steps, towards 0.12 eV/Å. Atoms tagged 0 stayed where the potentials put them, and those tagged 2 moved as one body. The undoped stacks' and crystalline oxides' values were calculated beforehand in the DFT code, with the same PAW files. A threshold shift is the vacuum step of a blank, which is the same stack with a layer of HfO₂, less this stack's. The blank's layer has as many cations as this one. What HSE06 adds to the blank is taken from a blank with eight. No cell was tested for whether bonds still join the silica to the hafnia.", "check_against_measurements": "At this dose the method failed its check. With La, Al and Y, mean shifts from the blank were 0.165 V off, where predicting no shift gives 0.166, though the three came out in the measured order. From the stack with no layer, which wasn't the check's zero, they were 0.05 V off. The measured values were interpolated or scaled from other doses, and the other elements and quantities are unchecked at this one. No measured shift was compared for U.", "limits": "There is no silicon channel, gate metal or fixed charge, and the layer was put at the interface by hand. The potentials have no explicit long-range electrostatics. PET-MAD's energies favour large dipoles more than r²SCAN's do, so it probably exaggerates differences between layers. The slab's free faces can set its gap. The melt's height is fixed by an assumed volume for each oxide, which the added thickness mostly repeats.", "note": "This is one small glass. Its step scatters from glass to glass by 0.6 to 1.2 V, depending on the layer, so only the mean of many is a prediction. A state's shares are as the DFT code divides it among the atoms, and another division would give other shares.", "zero_of_the_shifts": "The blank only adds HfO₂ to HfO₂, which should shift nothing, yet its vacuum step lies 0.21 ± 0.05 V from that of the stack with no layer, for an unknown cause. So the zero of these shifts is unsure by about that much, and those from the blank were mostly more negative than the measured ones.", "threshold_shift_of_all_cells_V": {"mean": -0.295, "standard_error": 0.068, "cells": 122, "mean_from_the_stack_with_no_layer": -0.094}, "r2SCAN": {"vacuum_step_hafnia_less_silica_eV": -0.055, "slab_gap_eV": 1.002, "highest_filled_state_shares": {"O": 0.96, "Si": 0.0, "Hf": 0.04, "U": 0.0}, "lowest_empty_state_shares": {"O": 0.1, "Si": 0.0, "Hf": 0.01, "U": 0.89}, "threshold_shift_V": -1.864, "largest_force_left_eV_per_angstrom": 0.079, "dopants": {"U": {"effective_coordination_number": 4.35, "oxygen_bond_angstrom": 2.015, "share_of_its_oxygens_on_Si": 0.0, "share_of_its_oxygens_on_Hf": 0.82}}, "Si_O_Si_bridges": 44, "oxygens_on_one_Si": 8, "O_O_bonds": 0}, "structure_from_the_learned_potentials": {"cell_angstrom": [10.5, 10.5, 29.0], "elements": "O O O O O O O O Si O Si O O O Si O Si O O Si O Si O O Si Si Si O O O Si O O O Si O Si O O O Si O O O O O O O O Si Si Si Si O Si O O O O Si O O Si O Si O Si O O O Si Si Hf O O Hf Hf O O O O Hf O O O O O Hf O Hf O O O O Hf O O Hf O Hf O Hf O O O O O O Hf O O O O Hf Hf Hf O Hf O O Hf O O O Hf O Hf O O O Hf Hf O O Hf O Hf O O O Hf O Hf O O O U O O O O O U O O O O O U U", "tags": "0010101011011011001010000001111001010101011010001010001011110011101010112121222212122121111211212112121222112222121121221121221221221121111212111111111111111111", "positions_angstrom": [[5.346, 7.885, 5.734], [6.791, 5.822, 6.135], [6.475, 10.221, 10.637], [0.037, 2.566, 6.95], [6.334, 6.335, 12.493], [3.437, 4.273, 8.369], [9.68, 6.794, 14.071], [1.665, 0.792, 5.982], [3.586, 8.908, 11.489], [6.934, 2.112, 10.238], [1.586, 2.216, 6.744], [7.327, 5.163, 10.15], [0.48, 9.149, 10.657], [2.336, 8.826, 7.48], [7.515, 0.662, 9.802], [1.864, 3.235, 10.334], [7.77, 0.373, 6.583], [4.191, 5.452, 6.111], [5.952, 3.882, 11.809], [1.474, 7.513, 7.957], [5.802, 4.583, 17.319], [8.383, 5.905, 6.404], [7.542, 0.557, 8.178], [5.347, 9.317, 7.931], [9.937, 8.491, 6.194], [5.214, 8.133, 9.045], [2.143, 9.734, 6.119], [0.467, 3.915, 12.27], [5.023, 8.664, 12.271], [3.943, 8.602, 9.941], [10.195, 10.384, 11.398], [5.153, 6.782, 8.13], [8.458, 3.424, 8.27], [9.228, 3.8, 19.167], [2.932, 2.97, 9.184], [3.135, 10.4, 11.862], [5.375, 6.476, 6.533], [7.454, 8.697, 12.721], [8.534, 5.994, 8.029], [2.425, 7.871, 11.911], [9.028, 3.075, 6.772], [1.034, 9.287, 17.844], [9.901, 4.715, 9.967], [8.937, 9.77, 6.284], [0.18, 6.557, 11.601], [9.098, 7.178, 5.658], [3.725, 9.862, 5.678], [1.899, 6.135, 7.177], [8.948, 0.251, 10.414], [8.52, 4.809, 9.14], [6.501, 8.819, 11.438], [2.922, 4.879, 6.938], [5.168, 9.394, 6.302], [10.449, 7.977, 7.649], [0.743, 7.918, 16.995], [0.84, 8.941, 5.415], [6.417, 7.843, 10.125], [0.478, 1.302, 11.449], [9.932, 9.837, 12.875], [1.324, 2.629, 11.731], [6.382, 10.398, 5.869], [2.355, 1.893, 8.131], [1.121, 7.689, 10.942], [4.323, 2.528, 9.939], [5.557, 2.538, 10.998], [8.192, 1.866, 6.075], [3.694, 1.087, 12.851], [2.261, 3.598, 6.146], [1.62, 7.143, 9.507], [8.988, 4.465, 5.92], [10.092, 5.058, 11.521], [7.012, 5.108, 11.755], [3.884, 2.451, 23.16], [5.857, 7.394, 17.43], [2.595, 4.204, 23.53], [5.755, 7.556, 14.068], [1.218, 4.203, 22.06], [0.096, 9.454, 21.763], [7.876, 5.947, 21.569], [7.87, 9.448, 21.568], [0.679, 6.562, 17.918], [3.881, 9.451, 23.16], [7.74, 9.247, 17.964], [5.349, 5.952, 21.762], [5.035, 7.702, 23.581], [3.666, 3.565, 19.104], [2.622, 9.452, 21.577], [7.87, 0.668, 16.93], [7.448, 2.68, 16.166], [5.654, 5.991, 19.114], [2.01, 7.746, 16.006], [7.84, 7.7, 23.521], [5.1, 1.584, 12.221], [8.579, 5.349, 16.46], [1.218, 7.704, 22.062], [4.434, 2.369, 16.523], [2.59, 0.702, 23.531], [2.317, 9.665, 19.243], [1.064, 3.094, 17.607], [3.886, 5.951, 23.158], [4.069, 3.666, 14.357], [6.47, 4.203, 22.055], [4.065, 0.636, 14.329], [10.281, 7.704, 23.585], [5.037, 4.202, 23.582], [2.592, 7.704, 23.533], [4.515, 8.695, 15.293], [5.832, 0.132, 16.945], [9.129, 9.451, 23.152], [2.626, 5.955, 21.576], [0.099, 2.454, 21.764], [5.345, 9.454, 21.765], [8.487, 10.344, 15.32], [9.131, 2.453, 23.153], [7.97, 7.334, 17.118], [3.856, 7.122, 16.492], [5.032, 0.703, 23.584], [3.952, 0.163, 16.292], [7.839, 0.704, 23.517], [10.279, 0.703, 23.581], [8.991, 8.718, 14.228], [2.711, 5.022, 16.235], [7.842, 4.205, 23.53], [3.693, 6.251, 18.475], [6.462, 0.704, 22.052], [7.873, 2.461, 21.569], [5.817, 9.261, 18.625], [0.102, 5.955, 21.768], [10.284, 4.201, 23.583], [1.187, 0.74, 19.909], [1.216, 0.703, 22.06], [9.131, 5.951, 23.155], [6.865, 2.168, 18.445], [5.941, 7.777, 19.966], [6.465, 7.703, 22.051], [1.699, 7.807, 19.983], [7.693, 4.088, 17.933], [7.184, 4.443, 14.305], [4.913, 6.114, 15.071], [2.624, 2.45, 21.578], [1.922, 5.957, 19.332], [5.346, 2.454, 21.764], [9.225, 5.017, 14.615], [1.189, 4.189, 19.983], [7.662, 6.056, 18.647], [5.73, 0.462, 19.817], [0.118, 2.441, 19.23], [0.329, 3.936, 14.999], [6.256, 4.186, 19.847], [7.364, 7.715, 15.191], [2.511, 2.241, 12.77], [3.442, 0.798, 18.364], [4.977, 2.305, 19.061], [9.768, 8.11, 16.308], [8.634, 4.914, 12.311], [2.068, 1.388, 15.778], [3.842, 8.948, 17.898], [9.439, 1.264, 18.078], [2.2, 3.272, 15.822], [5.715, 3.597, 15.296]]}, "structure_after_r2SCAN": {"cell_angstrom": [10.5, 10.5, 29.0], "elements": "O O O O O O O O Si O Si O O O Si O Si O O Si O Si O O Si Si Si O O O Si O O O Si O Si O O O Si O O O O O O O O Si Si Si Si O Si O O O O Si O O Si O Si O Si O O O Si Si Hf O O Hf Hf O O O O Hf O O O O O Hf O Hf O O O O Hf O O Hf O Hf O Hf O O O O O O Hf O O O O Hf Hf Hf O Hf O O Hf O O O Hf O Hf O O O Hf Hf O O Hf O Hf O O O Hf O Hf O O O U O O O O O U O O O O O U U", "tags": "0010101011011011001010000001111001010101011010001010001011110011101010112121222212122121111211212112121222112222121121221121221221221121111212111111111111111111", "positions_angstrom": [[5.346, 7.885, 5.734], [6.791, 5.822, 6.135], [6.348, 10.243, 10.598], [0.037, 2.566, 6.95], [6.275, 6.384, 12.444], [3.437, 4.273, 8.369], [9.421, 6.805, 14.091], [1.665, 0.792, 5.982], [3.52, 8.924, 11.428], [6.905, 2.116, 10.256], [1.586, 2.216, 6.744], [7.313, 5.175, 10.133], [0.381, 9.125, 10.691], [2.336, 8.826, 7.48], [7.448, 0.655, 9.801], [1.83, 3.226, 10.308], [7.77, 0.373, 6.583], [4.191, 5.452, 6.111], [5.869, 3.927, 11.755], [1.474, 7.513, 7.957], [5.517, 4.664, 17.244], [8.383, 5.905, 6.404], [7.542, 0.557, 8.178], [5.347, 9.317, 7.931], [9.937, 8.491, 6.194], [5.214, 8.133, 9.045], [2.143, 9.734, 6.119], [0.407, 3.885, 12.262], [4.935, 8.685, 12.241], [3.906, 8.566, 9.903], [10.106, 10.366, 11.429], [5.153, 6.782, 8.13], [8.458, 3.424, 8.27], [8.938, 3.822, 19.154], [2.932, 2.97, 9.184], [3.095, 10.433, 11.752], [5.375, 6.476, 6.533], [7.358, 8.767, 12.717], [8.534, 5.994, 8.029], [2.371, 7.897, 11.897], [9.028, 3.075, 6.772], [0.782, 9.296, 17.784], [9.88, 4.722, 9.99], [8.937, 9.77, 6.284], [0.141, 6.541, 11.65], [9.098, 7.178, 5.658], [3.725, 9.862, 5.678], [1.899, 6.135, 7.177], [8.838, 0.191, 10.463], [8.52, 4.809, 9.14], [6.424, 8.856, 11.432], [2.922, 4.879, 6.938], [5.168, 9.394, 6.302], [10.449, 7.977, 7.649], [0.483, 7.916, 16.96], [0.84, 8.941, 5.415], [6.404, 7.864, 10.13], [0.384, 1.29, 11.406], [9.851, 9.852, 12.924], [1.245, 2.61, 11.681], [6.382, 10.398, 5.869], [2.355, 1.893, 8.131], [1.053, 7.678, 10.954], [4.301, 2.496, 9.93], [5.519, 2.543, 11.0], [8.192, 1.866, 6.075], [3.617, 1.09, 12.8], [2.261, 3.598, 6.146], [1.562, 7.145, 9.516], [8.988, 4.465, 5.92], [10.035, 5.049, 11.554], [6.948, 5.135, 11.729], [3.544, 2.481, 23.101], [5.577, 7.426, 17.39], [2.255, 4.234, 23.471], [5.568, 7.555, 14.03], [0.878, 4.233, 22.002], [-0.244, 9.483, 21.705], [7.536, 5.976, 21.511], [7.53, 9.478, 21.51], [0.397, 6.563, 17.877], [3.541, 9.481, 23.102], [7.438, 9.311, 17.915], [5.009, 5.982, 21.704], [4.695, 7.731, 23.523], [3.385, 3.642, 19.072], [2.282, 9.481, 21.519], [7.56, 0.721, 16.883], [7.158, 2.768, 16.13], [5.353, 6.038, 19.1], [1.743, 7.722, 15.964], [7.5, 7.73, 23.463], [5.043, 1.622, 12.244], [8.293, 5.389, 16.46], [0.878, 7.734, 22.003], [4.097, 2.467, 16.481], [2.25, 0.731, 23.473], [2.025, 9.679, 19.206], [0.87, 3.018, 17.582], [3.546, 5.981, 23.099], [3.837, 3.67, 14.271], [6.13, 4.233, 21.996], [3.904, 0.613, 14.282], [9.941, 7.734, 23.527], [4.697, 4.232, 23.524], [2.252, 7.734, 23.475], [4.263, 8.659, 15.226], [5.527, 0.182, 16.881], [8.789, 9.481, 23.094], [2.286, 5.985, 21.518], [-0.241, 2.484, 21.705], [5.005, 9.484, 21.706], [8.214, 10.409, 15.281], [8.791, 2.482, 23.095], [7.696, 7.365, 17.107], [3.597, 7.113, 16.436], [4.692, 0.733, 23.526], [3.668, 0.145, 16.225], [7.499, 0.734, 23.459], [9.939, 0.732, 23.523], [8.811, 8.774, 14.251], [2.508, 4.963, 16.209], [7.502, 4.235, 23.472], [3.401, 6.308, 18.424], [6.122, 0.733, 21.994], [7.533, 2.49, 21.511], [5.521, 9.298, 18.566], [-0.238, 5.984, 21.71], [9.944, 4.231, 23.525], [0.853, 0.755, 19.828], [0.876, 0.733, 22.001], [8.791, 5.98, 23.097], [6.538, 2.208, 18.373], [5.622, 7.832, 19.913], [6.125, 7.733, 21.993], [1.395, 7.836, 19.919], [7.392, 4.106, 17.926], [6.939, 4.512, 14.252], [4.707, 6.091, 15.007], [2.284, 2.479, 21.52], [1.65, 5.988, 19.302], [5.006, 2.484, 21.706], [8.964, 5.035, 14.629], [0.873, 4.209, 19.905], [7.346, 6.083, 18.625], [5.409, 0.5, 19.767], [-0.174, 2.473, 19.199], [0.079, 3.93, 15.018], [5.93, 4.2, 19.775], [7.127, 7.777, 15.179], [2.417, 2.211, 12.723], [3.159, 0.842, 18.329], [4.636, 2.32, 19.058], [9.503, 8.152, 16.3], [8.556, 4.898, 12.312], [1.825, 1.332, 15.711], [3.549, 8.99, 17.811], [9.129, 1.364, 18.01], [1.947, 3.228, 15.76], [5.422, 3.749, 15.286]]}, "run_times": ["melt and quench of 2 cells with the learned potential PET-MAD, 64 runs (160 atoms): 1,976 to 4,891 s each on 4 vCPUs (AMD EPYC, Intel Xeon).", "r²SCAN relaxation, 128 runs (160 atoms): 357 to 4,882 s each on 16 vCPUs (AMD EPYC, Intel Xeon).", "HSE06 single point, 4 runs (160 atoms): 571 to 777 s each on 16 vCPUs (AMD EPYC)."]}